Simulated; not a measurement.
{"property": "core-level binding energies and their shifts (XPS)", "surface": "hydroxylated monoclinic HfO₂(-111), with 2.3 terminal OH and 2.3 bridging OH per nm²", "species": "What this step leaves on the surface.", "step": "First ligand exchange, on hydroxylated monoclinic HfO₂(-111), with 2.3 terminal OH and 2.3 bridging OH per nm²: Hf(NEt₂)₄ binds at O–H and loses NEt₂ as HNEt₂", "equation": "O–H* + Hf(NEt₂)₄ → O–Hf(NEt₂)₃* + HNEt₂", "notation": "A star marks what is bound to the surface. NEt₂ is diethylamido.", "molecules": ["Hf(NEt₂)₄, tetrakis(diethylamido)hafnium", "HNEt₂, diethylamine"], "structure_from": "r²SCAN+rVV10 in our DFT code relaxed it, after a search with a learned potential. In that functional the step's energy is -3.01 eV, where a negative one is downhill. That doesn't show that the step occurs, and the product may have lower forms.", "series": ["Core levels after a step on several surfaces: Hf(NEt₂)₄ binds at X–H and loses NEt₂ as HNEt₂, changing the surface", "Core levels after a step on hydroxylated monoclinic HfO₂(-111), with 2.3 terminal OH and 2.3 bridging OH per nm²: M(NEt₂)₄ binds at O–H and loses NEt₂ as HNEt₂, changing the central atom M", "Core levels after a step on hydroxylated monoclinic HfO₂(-111), with 2.3 terminal OH and 2.3 bridging OH per nm²: HfL₄ binds at O–H and loses L as HL, changing the ligand L", "Core levels after a step on hydroxylated monoclinic HfO₂(-111), with 2.3 terminal OH and 2.3 bridging OH per nm²: Hf(NEt₂)₄ loses one NEt₂ after another, the first as it arrives from the gas, changing the number of ligands already lost"], "slab": "The slab was cut from the bulk crystal, with 3 trilayers, of which the lowest is held. Water was split on it, at places that were sought with the learned potential PET-MAD and ranked in r²SCAN+rVV10. Its back has the same ending, which is held too. Here its cell has 78 O, 37 Hf, 41 H, 12 C and 3 N in all, on 1.31 nm², which makes 0.76 of the added species per nm². A terminal OH can lean over to bridge two Hf at almost no change of energy, so an adsorbate can move it. On the like face of ZrO₂ every OH is bridging.", "definition": "A binding energy is the energy that takes one electron out of that atom's core shell, with the other electrons relaxed and the nuclei held, as in the main line of an X-ray photoelectron spectrum (XPS). It counts from the clean face's vacuum level, with the substrate's own lines held where they are on the clean face, as spectra are aligned in practice. A measured spectrum counts from the sample's Fermi level, and so lies several eV lower, so it's the distances between the lines here, the substrate's included, that compare with one. A shift is this line less the other, so that a positive one is a higher binding energy. Its initial-state part is the change in the depth of the shell's Kohn–Sham level without a hole, and its final-state part is the rest, which is negative where the hole is better screened. Satellites, multiplets and vibrations are left out.", "method": "Plane-wave PAW DFT in VASP 6.6.1, in r²SCAN, HSE06 and PBEsol, all on that one structure, with a cutoff of 450 eV, real-space projectors, Gaussian smearing of 0.05 eV, the Γ point, and the Coulomb kernel cut off across the vacuum. The PAW files are O, Hf_sv_GW, H, C and N_GW. Each energy is the difference of two self-consistent total energies, with and without the hole (ΔSCF). The hole is spherical and has no spin, and the rest of the core is frozen. The runs have no spin. The electron leaves the slab. Our own classical correction turns the thin slab, with a hole in every cell, into a thick solid with one hole. It treats the hole as a charge in a layered dielectric (after Komsa and Pasquarello, Phys. Rev. Lett. 110, 095505, 2013), whose permittivity is the slab's own answer to a field in r²SCAN. With a hole the bands' fillings are held, with few or no empty bands, so VASP's warnings of too few bands and of their order are expected. The energy is minimised until a step gains under 3 meV, or for at most 16 steps (twice, if those still gain over 30), in PBEsol from the ground state's orbitals, and then in each other functional from the last one's. That aims at the state which grows out of the ground state, though where the hole pulls an empty level down, electrons can drift into it. Charges are Bader's, from critic2, and count the hole's own. They're only a rough guide to a shift, since a hole makes its atom's basin swell, and the border between two atoms of one element moves easily. So a species' gain of Bader electrons overstates what the hole draws from the slab, most of all where its atom is bonded to the surface. A bond here is a distance within about 0.4 Å of the sum of two covalent radii.", "scale": "The calculation gives only differences, so each functional is made to match one measured line of each element, which no shift depends on: Hf 4f7/2 at 14.2 eV from the Fermi level in hafnium (as given by the X-Ray Data Booklet), with HSE06 made to match r²SCAN on HfCl4 gas instead; N 1s at 405.52 eV in NH3 gas (as given by Jana and Herbert, 2023); C 1s at 290.84 eV in CH4 gas (as given by Wang and Chong, 2025); O 1s at 539.9 eV in H2O gas (as given by Ozaki et al., 2016). ", "known_errors": "Our lab check was on OH, water and small molecules on oxides, half of them on TiO₂. r²SCAN missed 14 measured shifts between two lines of one element in one sample by 0.30 eV on average, or 11% of their mean size (HSE06 by 0.31 eV and PBEsol by 0.29 eV), and by 1.1 at most, and had the right sign in 14 of the 14 of 0.2 eV or more. It missed 4 distances between lines of unlike elements by 0.34 eV on average, or 0.16% (HSE06 by 0.26 eV and PBEsol by 0.53 eV), and by 0.5 at most. That met our own marks. It had no case like this one, with such a species on this sort of substrate, so these values' errors may be larger. A transition metal's own line in a compound is less sure: r²SCAN missed 6 measured shifts of Ti, Cr, Fe and Co between gases by 0.45 eV on average, or 18% (HSE06 by 0.30 eV). The scale of Hf is set in a metallic crystal, and carries over to other materials less well. On such scales r²SCAN's binding energies of gases were off from measurements by -0.1 to +0.1 eV for Sn, -1.2 to -0.3 eV for Ti, -1.1 to -0.3 eV for Cr, +0.3 to +0.4 eV for Fe and +0.2 to +0.9 eV for Co (at most 0.3%), and no other element was tested. A distance between such a line and another element's has that error too, and shifts between like compounds should be surer. On the molecules by which we chose the PAW files, r²SCAN's shifts differed on average from those of all-electron PySCF, whose whole core relaxes, by 0.04 eV for Hf (2%; 3 molecules; 0.25 eV in the final-state part alone), 0.04 eV for N (1%; 8 molecules; 0.02 eV in the final-state part alone), 0.05 eV for C (1%; 10 molecules; 0.03 eV in the final-state part alone) and 0.03 eV for O (2%; 8 molecules; 0.05 eV in the final-state part alone). In tests on a few insulators and semiconductors, a line moved by 0.03 eV on average and 0.16 at most with the holes twice as far apart, at the same coverage (21 holes, in PBEsol); by 0.03 eV on average and 0.10 at most with a thicker slab (9 holes, in PBEsol); by 0.01 eV on average and 0.08 at most with a finer k-mesh (15 holes, in PBEsol); by 0.03 eV on average and 0.13 at most with a cutoff of 600 eV and exact projectors (9 holes, in r²SCAN). Between our thin slabs of one compound, the distance of the substrate's own lines from each other varies by up to about 0.4 eV (0.7 in SrTiO₃). No shift of a surface species from a free molecule was checked against measurements, and such a one also has the error of the face's vacuum level. The lines are for this coverage, and include the field of the species in the other cells. In three PBEsol tests outside metals, a quarter of the coverage moved a line by 0.14 to 0.37 eV, or 14 to 27% of the species' change to the vacuum level. A line also depends on its structure: bonds 0.02 Å shorter moved one molecule's Hf 4f by 0.22 eV.", "substrate": {"about": "Its own lines are of a hole on one atom near the clean slab's middle, which is only 5 Å under its outermost atoms, moved by their initial-state shifts to the mean of that element's atoms there.", "binding_energy_eV": {"Hf 4f7/2": {"r²SCAN": 21.33, "HSE06": 21.31, "PBEsol": 20.97}, "O 1s": {"r²SCAN": 535.2, "HSE06": 535.2, "PBEsol": 535.35}}, "standard_deviation_of_those_atoms'_levels_in_r²SCAN_eV": {"Hf": 0.05, "O": 0.21}, "electronic_permittivity_in_the_slab's_middle_in_r²SCAN": 4.5, "change_of_the_vacuum_level_from_the_clean_face's_in_r²SCAN_eV": -0.68}, "lines": [{"line": "Hf 4f7/2", "atom": "Hf1", "which_is": "Hf in C12H30HfN3, bonded to 3 N and C, and to 2 O of the surface", "atoms_like_it_with_itself": 1, "bond_lengths_ang": {"N": [2.06, 2.19, 2.21], "C": [2.5], "surface O": [1.93, 2.24]}, "height_over_the_clean_face's_outermost_heavy_atom_ang": 0.9, "binding_energy_eV": {"r²SCAN": 20.66, "HSE06": 20.66, "PBEsol": 20.34}, "shifts": [{"from": "the substrate's own line", "eV": {"r²SCAN": -0.66, "HSE06": -0.65, "PBEsol": -0.63}, "initial-state_part_in_r²SCAN_eV": -0.59, "final-state_part_in_r²SCAN_eV": -0.07}, {"from": "free Hf(NEt2)4's Hf bonded to 4 N", "eV": {"r²SCAN": 0.61, "HSE06": 0.61, "PBEsol": 0.56}, "initial-state_part_in_r²SCAN_eV": 1.43, "final-state_part_in_r²SCAN_eV": -0.82}], "in_r²SCAN": {"bader_charge_without_and_with_the_hole_e": [2.42, 2.45], "species'_gain_of_bader_electrons_with_the_hole": 0.34, "correction_for_the_hole's_images_already_included_eV": 2.8}}, {"line": "N 1s", "atom": "N2", "which_is": "N in C12H30HfN3, bonded to 2 C and Hf, and to Hf of the surface", "atoms_like_it_with_itself": 2, "bond_lengths_ang": {"C": [1.48, 1.49], "Hf": [2.21], "surface Hf": [2.41]}, "height_over_the_clean_face's_outermost_heavy_atom_ang": 0.7, "binding_energy_eV": {"r²SCAN": 402.87, "HSE06": 402.97, "PBEsol": 403.0}, "shifts": [{"from": "free Hf(NEt2)4's N bonded to 2 C and Hf", "eV": {"r²SCAN": 0.32, "HSE06": 0.36, "PBEsol": 0.27}, "initial-state_part_in_r²SCAN_eV": 1.31, "final-state_part_in_r²SCAN_eV": -0.99}], "in_r²SCAN": {"bader_charge_without_and_with_the_hole_e": [-1.28, -1.2], "species'_gain_of_bader_electrons_with_the_hole": 0.21, "range_of_the_like_atoms'_initial-state_shifts_from_this_one_eV": [0.0, 0.13], "correction_for_the_hole's_images_already_included_eV": 2.76}}, {"line": "C 1s", "atom": "C3", "which_is": "C in C12H30HfN3, bonded to 2 H, N and C", "atoms_like_it_with_itself": 5, "bond_lengths_ang": {"H": [1.1, 1.1], "N": [1.47], "C": [1.53]}, "height_over_the_clean_face's_outermost_heavy_atom_ang": 2.9, "binding_energy_eV": {"r²SCAN": 290.55, "HSE06": 290.59, "PBEsol": 290.55}, "shifts": [{"from": "free Hf(NEt2)4's C bonded to 2 H, N and C (the mean of 8 such atoms, at 290.67 eV in r²SCAN, which lie from 290.57 to 290.90)", "eV": {"r²SCAN": -0.12, "HSE06": -0.12, "PBEsol": -0.14}, "initial-state_part_in_r²SCAN_eV": 0.65, "final-state_part_in_r²SCAN_eV": -0.77}], "in_r²SCAN": {"bader_charge_without_and_with_the_hole_e": [0.42, -0.74], "species'_gain_of_bader_electrons_with_the_hole": 0.13, "range_of_the_like_atoms'_initial-state_shifts_from_this_one_eV": [-0.23, 0.13], "correction_for_the_hole's_images_already_included_eV": 2.99}}, {"line": "N 1s", "atom": "N4", "which_is": "N in C12H30HfN3, bonded to 2 C and Hf", "atoms_like_it_with_itself": 1, "bond_lengths_ang": {"C": [1.46, 1.47], "Hf": [2.06]}, "height_over_the_clean_face's_outermost_heavy_atom_ang": 2.8, "binding_energy_eV": {"r²SCAN": 402.39, "HSE06": 402.44, "PBEsol": 402.57}, "shifts": [{"from": "free Hf(NEt2)4's N bonded to 2 C and Hf", "eV": {"r²SCAN": -0.16, "HSE06": -0.17, "PBEsol": -0.16}, "initial-state_part_in_r²SCAN_eV": 0.63, "final-state_part_in_r²SCAN_eV": -0.79}], "in_r²SCAN": {"bader_charge_without_and_with_the_hole_e": [-1.29, -1.2], "species'_gain_of_bader_electrons_with_the_hole": 0.19, "correction_for_the_hole's_images_already_included_eV": 2.98}}, {"line": "C 1s", "atom": "C5", "which_is": "C in C12H30HfN3, bonded to 2 H, N, C and Hf", "atoms_like_it_with_itself": 1, "bond_lengths_ang": {"H": [1.1, 1.11], "N": [1.48], "C": [1.52], "Hf": [2.5]}, "height_over_the_clean_face's_outermost_heavy_atom_ang": 1.3, "binding_energy_eV": {"r²SCAN": 290.7, "HSE06": 290.77, "PBEsol": 290.66}, "shifts": [{"from": "free Hf(NEt2)4's C bonded to 2 H, N and C (the mean of 8 such atoms, at 290.67 eV in r²SCAN, which lie from 290.57 to 290.90)", "eV": {"r²SCAN": 0.03, "HSE06": 0.06, "PBEsol": -0.03}, "initial-state_part_in_r²SCAN_eV": 1.16, "final-state_part_in_r²SCAN_eV": -1.13}], "in_r²SCAN": {"bader_charge_without_and_with_the_hole_e": [0.24, -0.83], "species'_gain_of_bader_electrons_with_the_hole": 0.18, "correction_for_the_hole's_images_already_included_eV": 2.79}}, {"line": "C 1s", "atom": "C6", "which_is": "C in C12H30HfN3, bonded to 3 H and C", "atoms_like_it_with_itself": 6, "bond_lengths_ang": {"H": [1.09, 1.09, 1.09], "C": [1.52]}, "height_over_the_clean_face's_outermost_heavy_atom_ang": 2.4, "binding_energy_eV": {"r²SCAN": 289.65, "HSE06": 289.68, "PBEsol": 289.62}, "shifts": [{"from": "free Hf(NEt2)4's C bonded to 3 H and C", "eV": {"r²SCAN": -0.34, "HSE06": -0.33, "PBEsol": -0.36}, "initial-state_part_in_r²SCAN_eV": 0.57, "final-state_part_in_r²SCAN_eV": -0.91}], "in_r²SCAN": {"bader_charge_without_and_with_the_hole_e": [-0.02, -1.12], "species'_gain_of_bader_electrons_with_the_hole": 0.14, "range_of_the_like_atoms'_initial-state_shifts_from_this_one_eV": [-0.07, 0.31], "correction_for_the_hole's_images_already_included_eV": 2.91}}, {"line": "Hf 4f7/2", "atom": "Hf7", "which_is": "surface Hf bonded to 6 O, and to N of the species", "atoms_like_it_with_itself": 2, "bond_lengths_ang": {"O": [2.1, 2.11, 2.11, 2.11, 2.19, 2.29], "species N": [2.41]}, "height_over_the_clean_face's_outermost_heavy_atom_ang": -1.7, "binding_energy_eV": {"r²SCAN": 21.35, "HSE06": 21.36, "PBEsol": 20.97}, "shifts": [{"from": "the substrate's own line", "eV": {"r²SCAN": 0.02, "HSE06": 0.05, "PBEsol": 0.0}, "initial-state_part_in_r²SCAN_eV": 0.08, "final-state_part_in_r²SCAN_eV": -0.06}], "in_r²SCAN": {"bader_charge_without_and_with_the_hole_e": [2.65, 2.76], "range_of_the_like_atoms'_initial-state_shifts_from_this_one_eV": [0.0, 0.11], "correction_for_the_hole's_images_already_included_eV": 2.55}}, {"line": "O 1s", "atom": "O8", "which_is": "surface O bonded to 3 Hf, and to Hf of the species", "atoms_like_it_with_itself": 1, "bond_lengths_ang": {"Hf": [2.19, 2.2, 2.28], "species Hf": [2.24]}, "height_over_the_clean_face's_outermost_heavy_atom_ang": -1.2, "binding_energy_eV": {"r²SCAN": 535.06, "HSE06": 535.09, "PBEsol": 535.18}, "shifts": [{"from": "the substrate's own line", "eV": {"r²SCAN": -0.14, "HSE06": -0.11, "PBEsol": -0.17}, "initial-state_part_in_r²SCAN_eV": -0.1, "final-state_part_in_r²SCAN_eV": -0.04}], "in_r²SCAN": {"bader_charge_without_and_with_the_hole_e": [-1.37, -0.84], "correction_for_the_hole's_images_already_included_eV": 2.6}}, {"line": "O 1s", "atom": "O9", "which_is": "surface O bonded to Hf, and to Hf of the species", "atoms_like_it_with_itself": 1, "bond_lengths_ang": {"Hf": [2.04], "species Hf": [1.93]}, "hydrogen_bonds": ["accepted from O, 1.81 Å from the H"], "height_over_the_clean_face's_outermost_heavy_atom_ang": 0.0, "binding_energy_eV": {"r²SCAN": 534.82, "HSE06": 534.8, "PBEsol": 534.96}, "shifts": [{"from": "the substrate's own line", "eV": {"r²SCAN": -0.39, "HSE06": -0.39, "PBEsol": -0.39}, "initial-state_part_in_r²SCAN_eV": -0.38, "final-state_part_in_r²SCAN_eV": -0.01}], "in_r²SCAN": {"bader_charge_without_and_with_the_hole_e": [-1.25, -0.76], "correction_for_the_hole's_images_already_included_eV": 2.69}}], "agreement_of_the_functionals": {"shifts_whose_sign_they_agree_on": 8, "shifts_whose_sign_they_disagree_on": 0, "other_shifts_within_0.1_eV_of_zero_in_one_or_more": 2, "their_mean_span": "0.04 eV, or 16% of the shifts' mean size"}, "clean_face's_top_atoms'_binding_energies_in_r²SCAN_eV": ["O bonded to H and Hf, 0.0 Å deep: 535.96", "Hf bonded to 7 O, 1.9 Å deep: 21.28", "Hf bonded to 7 O, 2.2 Å deep: 21.59", "O bonded to H and 2 Hf, 0.6 Å deep: 536.22", "O bonded to 3 Hf, 1.3 Å deep: 534.75", "O bonded to 3 Hf, 1.2 Å deep: 535.15", "Hf bonded to 6 O, 1.9 Å deep: 21.52", "O bonded to 4 Hf, 2.8 Å deep: 535.51", "O bonded to 3 Hf, 2.0 Å deep: 534.75", "O bonded to 3 Hf, 1.7 Å deep: 535.11", "O bonded to 3 Hf, 3.2 Å deep: 535.19"], "structure": {"about": "In Å, with z along the outward normal. The atoms with lines are numbered, and the rest of the species and the slab's nearest atoms follow.", "cell_ang": [[11.87, 0.0, 0.0], [-4.945, 11.033, 0.0], [0.0, 0.0, 27.0]], "atoms": ["Hf1 0.00 0.00 0.00", "N2 1.26 -1.80 -0.27", "C3 -1.85 -1.29 1.94", "N4 -0.71 -0.35 1.90", "C5 2.29 -0.94 0.37", "C6 -1.20 2.95 1.50", "Hf7 1.06 -1.92 -2.66", "O8 0.61 0.16 -2.15", "O9 -1.68 -0.03 -0.93", "C 1.17 -3.14 1.93", "C 1.10 -3.11 0.41", "C 3.73 -1.41 0.54", "H 1.02 -4.17 2.26", "H 0.39 -2.52 2.38", "H 2.13 -2.81 2.33", "H 1.88 -3.78 0.02", "H 0.14 -3.51 0.11", "H 1.94 -0.66 1.39", "H 2.38 -0.02 -0.23", "H 4.24 -1.46 -0.42", "H 3.79 -2.39 1.01", "H 4.25 -0.68 1.17", "C 2.07 4.01 0.88", "C 1.75 2.52 0.91", "N 0.70 2.07 -0.03", "C -0.53 2.92 0.13", "H 2.38 4.32 -0.12", "H 1.22 4.62 1.21", "H 2.91 4.21 1.54", "H 1.48 2.25 1.94", "H 2.66 1.96 0.68", "H -1.28 2.58 -0.59", "H -0.29 3.94 -0.15", "H -0.52 3.29 2.29", "H -2.02 3.68 1.45", "H -1.62 1.99 1.78", "C -3.21 -0.60 1.96", "C -0.42 0.24 3.20", "C 0.25 -0.67 4.23", "H -3.32 0.04 2.83", "H -4.01 -1.34 1.99", "H -3.33 0.01 1.06", "H -1.76 -1.96 2.80", "H -1.80 -1.94 1.06", "H -1.33 0.66 3.64", "H 0.24 1.10 3.04", "H 0.37 -0.13 5.17", "H 1.24 -0.99 3.89", "H -0.34 -1.56 4.43", "H -2.55 -1.61 -1.18", "Hf -1.51 0.52 -2.89", "O 1.09 -2.12 -4.75", "O 3.30 1.33 -1.54", "O 2.15 -3.71 -2.83", "O 3.08 -1.33 -2.65", "O -0.23 -3.50 -2.10", "O 0.46 4.03 -2.18", "H 3.84 2.07 -1.16", "Hf 1.51 2.15 -2.43", "O -1.02 -1.43 -3.51", "O -0.99 7.05 -0.99", "H -1.82 5.69 -1.21", "O -2.58 2.36 -2.68", "O 4.60 3.57 -0.91", "H -0.14 6.99 -0.54", "O -0.25 2.11 -3.67", "O -3.49 -0.02 -2.94", "O -2.38 4.94 -1.57", "O -3.05 -2.36 -1.55", "O 2.80 3.69 -2.82", "O 2.49 1.14 -4.00", "Hf -1.34 3.96 -3.18", "O -5.81 0.26 -2.08"]}, "run_times": ["the ground state of a slab in VASP, in PBEsol and then r²SCAN and then HSE06, with its answer to a field (171 atoms): 5,544 s on 16 vCPUs (Intel Xeon).", "a core hole of a slab in VASP, in PBEsol and then r²SCAN and then HSE06, 9 runs (171 atoms): 1,964 to 4,923 s each on 16 vCPUs (AMD EPYC, Intel Xeon)."]}